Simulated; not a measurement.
{"formula": "SrMg2Cu2Ge2", "space_group": "R-3m", "property": "band gap", "method": {"name": "HSE06, without phonons or spin–orbit coupling", "program": "dft", "known_error": "In our tests HSE06 closed several narrow gaps, of up to 0.3 eV, and an optical one of 0.75 eV. A zero can also be false where the real crystal has a lower symmetry."}, "values": {"band_gap_eV": 0.0}, "structure": {"cell": {"a": 4.292, "c": 25.754}, "sites": [["Sr", "3a", 0, 0, 0], ["Mg", "6c", 0, 0, 0.1348], ["Cu", "6c", 0, 0, 0.4259], ["Ge", "6c", 0, 0, 0.2477]], "relaxed_in": "r²SCAN", "starting_structure": "a calculated one from the Alexandria database"}, "ground_state": {"method": "r²SCAN", "program": "dft", "energy_above_hull_meV_per_atom": 16, "band_gap_eV": 0.0, "magnetic_order": "none"}, "run_times": {"this_property": ["HSE06 single point with band energies (7 atoms, 128 k-points, bands at 3 k-points): 61 s on 16 vCPUs (AMD EPYC)."]}}